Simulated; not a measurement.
{"formula": "ScGaGe2", "space_group": "I4/mmm", "property": "plasma frequency and Fermi velocity", "method": {"name": "r²SCAN", "program": "The DFT code and BoltzTraP2 26.3.1", "known_error": "In our tests on 28 metals, its plasma frequencies missed the measured ones by 13% in the median and were mostly too high, most of all in the magnets Fe and FeSn, at 1.7 and 2.6 times the measured."}, "notes": ["BoltzTraP2 interpolated the bands from 657 irreducible k-points. The sums over the Fermi surface are at 300 K, without spin–orbit coupling. The plasma frequency is Drude's, unscreened. All electrons are taken to have one mean free path λ, which isn't calculated. Correlations that make electrons heavier are left out."], "structure": {"cell": {"a": 4.026, "c": 8.71}, "sites": [["Sc", "2a", 0, 0, 0], ["Ga", "2b", 0, 0, 0.5], ["Ge", "4d", 0, 0.5, 0.25]], "relaxed_in": "r²SCAN", "starting_structure": "a calculated one from the Alexandria database"}, "values": {"plasma_frequency_eV": 6.21, "rms_fermi_velocity_1e5_m_per_s": 9.09, "resistivity_times_mean_free_path_1e-16_ohm_m2": 12.4, "lowest_plasma_frequency_eV": 5.29, "highest_plasma_frequency_eV": 6.62, "resistivity_times_mean_free_path_along_best_axis_1e-16_ohm_m2": 11.6, "resistivity_times_mean_free_path_along_worst_axis_1e-16_ohm_m2": 14.5}, "ground_state": {"method": "r²SCAN", "program": "dft", "energy_above_hull_meV_per_atom": 147, "magnetic_order": "none"}, "notes_on_the_results": {"notes": ["The plasma frequency is 6.62 eV in the ab plane and 5.29 along c, with a root mean square of 6.21. On their own k-mesh, these sums have 0.32 states per eV and atom at the Fermi level.", "The resistivity times λ is 11.6 × 10⁻¹⁶ Ω m² in the ab plane and 14.5 along c, with a harmonic mean of 12.4."]}, "run_times": {"this_property": ["r²SCAN single point with band energies, 5 runs (4 atoms, 600 k-points): from 8 s (bands at 105 k-points) to 15 s (bands at 320 k-points) on 4 vCPUs, summing to 54 s.", "BoltzTraP2, band interpolation and Boltzmann transport, 3 runs (4 atoms): from 11 s (4 bands, 105 irreducible k-points) to 12 s (5 bands, 278 irreducible k-points) on 4 vCPUs (Intel Xeon), summing to 34 s.", "Together these used 5.9 vCPU-minutes."]}}